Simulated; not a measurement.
{"material": "amorphous La₆₂Hf₃₈ oxynitride with 10% N", "nominal_atomic_percent": {"Hf": 14.56, "La": 23.76, "N": 6.17, "O": 55.51}, "how_its_cells_were_made": "The learned potential PET-MAD-S 1.6 cooled 6 melts of about 101 atoms (starting temperature 4200 to 4500 K) at 93 to 98 K/ps, with its pressure corrected to DFT's, to 45% of their starting temperature, and then to 300 K in a few ps. VASP, in r²SCAN+rVV10 without spin, then relaxed each glass's atoms and volume at 0 K. Springs kept the hot anions from pairing. So fast a quench leaves more disorder than a real glass has, and the composition may really crystallise or unmix.", "cell": "Number 5 of 6. One cell's values scatter about the glass's.", "atoms_in_the_cell": {"Hf": 15, "La": 24, "N": 6, "O": 57}, "structure": {"method": "A learned potential's quench, last relaxed in r²SCAN+rVV10 by our DFT code.", "cubic_cell_side_angstrom": 11.69, "positions_angstrom": {"Hf": [[10.3, 1.11, 8.82], [4.61, 11.34, 7.55], [5.46, 1.47, 1.9], [1.82, 2.11, 6.6], [11.51, 6.11, 1.62], [1.73, 8.83, 2.21], [6.82, 4.45, 1.33], [10.83, 2.56, 1.34], [2.92, 6.7, 3.85], [6.65, 6.87, 3.49], [3.13, 8.8, 9.53], [5.44, 2.69, 5.06], [8.42, 1.54, 11.39], [0.11, 6.88, 10.31], [1.71, 0.08, 9.08]], "La": [[7.11, 10.17, 9.45], [4.75, 2.22, 10.22], [11.17, 10.1, 11.48], [8.56, 7.62, 0.53], [8.99, 3.45, 3.91], [8.47, 6.16, 6.96], [3.78, 5.08, 7.26], [5.74, 8.29, 6.47], [11.45, 11.5, 4.15], [1.91, 8.68, 6.36], [10.39, 9.44, 7.82], [9.96, 8.06, 4.43], [8.02, 10.72, 2.41], [5.96, 6.55, 9.77], [1.04, 3.43, 9.92], [7.71, 11.63, 5.68], [2.41, 0.33, 0.79], [3.51, 5.44, 0.55], [7.25, 2.74, 7.86], [0.07, 5.12, 6.59], [3.73, 11.07, 4.12], [9.19, 4.43, 10.26], [5.04, 8.75, 1.03], [1.88, 3.03, 3.45]], "N": [[10.49, 2.15, 10.91], [7.01, 8.49, 2.36], [10.14, 1.4, 2.82], [7.7, 7.45, 5.17], [2.4, 8.82, 4.13], [0.52, 1.55, 8.14]], "O": [[1.18, 5.41, 11.54], [6.56, 10.39, 7.13], [7.56, 2.24, 5.47], [1.89, 3.92, 7.75], [8.83, 0.08, 10.09], [2.16, 6.24, 5.73], [4.85, 6.88, 4.5], [11.6, 9.78, 5.9], [6.18, 3.01, 3.17], [0.86, 6.99, 3.09], [8.66, 3.3, 1.02], [0.52, 7.98, 0.5], [3.21, 1.11, 7.89], [2.84, 4.95, 2.8], [3.22, 7.43, 1.85], [3.6, 1.43, 2.74], [5.8, 4.08, 6.43], [5.93, 0.83, 8.67], [6.67, 8.49, 11.01], [9.47, 2.85, 8.28], [3.94, 7.56, 10.89], [4.62, 0.65, 0.25], [4.09, 7.42, 8.02], [9.16, 9.89, 0.67], [5.24, 3.31, 0.7], [9.33, 11.63, 7.39], [3.3, 10.13, 1.87], [0.55, 3.15, 5.4], [2.11, 10.32, 10.66], [5.23, 0.86, 5.86], [0.54, 10.51, 2.07], [2.34, 1.51, 10.41], [10.37, 8.33, 10.02], [7.28, 7.9, 8.27], [10.54, 7.32, 6.69], [4.79, 10.02, 9.21], [7.28, 2.66, 10.32], [10.3, 6.03, 11.6], [7.22, 0.76, 1.03], [4.16, 4.52, 9.7], [7.45, 4.97, 8.68], [11.28, 5.31, 9.09], [5.94, 11.65, 3.25], [11.16, 4.27, 2.39], [7.78, 5.28, 2.93], [9.99, 7.13, 2.36], [3.46, 3.1, 5.47], [7.42, 5.54, 11.44], [1.81, 0.7, 5.04], [11.47, 10.99, 9.29], [1.38, 7.83, 9.03], [1.1, 2.23, 1.33], [9.29, 10.35, 4.36], [4.16, 9.95, 6.08], [9.72, 4.83, 5.53], [2.53, 10.28, 8.02], [5.58, 6.04, 1.65]]}}, "density": {"method": "The volume that VASP's r²SCAN+rVV10 gave after the learned potential's quench.", "known_error": "It was 4% from the measured density (root mean square) in 45 oxide glasses and dense films.", "g_per_cm3": 7.28}, "thermal_conductivity": {"method": "Calculated by the harmonic theory of Allen and Feldman, in r²SCAN+rVV10 without spin, by our plane-wave PAW DFT code. That relaxed the cell's atoms again at its volume, to 0.003 eV/Å, and found its force constants by perturbation theory, at 500 eV and Γ. They were interpolated to 4×4×4 wavevectors, with the long-ranged forces of the Born charges. A mode's diffusivity sums its couplings to the others by the heat flux, and we gave that sum's delta function a Gaussian's standard deviation of 0.88 meV, which is four spacings of the lower half of the modes. The modes have Bose–Einstein statistics, and the structure is frozen at every temperature. Anharmonicity, the long free paths of sound waves, any electrons' heat and a film's interfaces are left out.", "known_error": "It usually reads low, and it failed its check on films. For about 55 bulk oxide glasses at room temperature, it gave a median 0.8 of the measured value, and 0.65 to 1.1 for eight in ten. About a quarter of those were measured as diffusivities, which we multiplied by our own heat capacities. For 19 oxide and nitride films the median was 0.8 too, but that range was 0.5 to 1.6, and it predicted the changes between one laboratory's films no better than assuming none. In–Zn and In–Ga–Zn oxides read 0.45 to 0.75, and no oxide of Hf or Zr could be checked. Other temperatures are nearly unchecked, and the cold values can be much lower still, as Si₃N₄'s was at 100 K.", "cautions": ["Some of these results are doubtful; see the notes after them."], "at_300_k_w_per_m_k": 0.753, "along_x_y_and_z_at_300_k_w_per_m_k": [0.745, 0.754, 0.759], "by_temperature_w_per_m_k": {"100 K": 0.436, "150 K": 0.566, "200 K": 0.654, "250 K": 0.713, "300 K": 0.753, "400 K": 0.8, "500 K": 0.825, "600 K": 0.84}, "notes_on_the_results": {"cautions": ["In this cell, some interpolated modes away from Γ are imaginary, and are left out."]}}, "dielectric_response": {"method": "Perturbation theory in r²SCAN+rVV10 by our DFT code, on a shifted 2×2×2 mesh, with the ions' part from the harmonic modes at Γ. One soft mode can dominate that part in a cell.", "known_error": "These weren't themselves checked against measurements. In 356 oxide cells both constants were a median 2% above those of a method in VASP, whose static constant erred by about 25% against measured oxides. That one was 1.6 to 1.8 times too high for five of nine films with much La or Zr, and only 0.4 to 0.6 of the four highest measured constants, those of Nb₂O₅, SrTa₂O₆, LaLuO₃ and a bismuth borate.", "electronic_dielectric_constant": 4.52, "static_dielectric_constant": 26.6, "mean_born_charges_e": {"Hf": 4.68, "La": 4.14, "N": -3.18, "O": -2.64}}, "run_times": ["r²SCAN+rVV10 relaxation, perturbation theory with a field and Allen–Feldman sums in our DFT code (102 atoms): 931 s on 16 vCPUs (AMD EPYC)."]}